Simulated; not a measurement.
{"formula": "KLaMnTe3", "space_group": "Cmcm", "property": "electric field gradients and quadrupole couplings", "method": {"name": "r²SCAN+rVV10", "program": "dft", "known_error": "In our tests on 74 crystals, none a known magnet or with a U, 83 quadrupole couplings lay typically 10% from the measured ones, but small ones can be far off, and in four salts with nearly degenerate d orbitals Fe's Mössbauer splittings were mostly 1.6 to 3 times too large."}, "notes": ["The gradients are for atoms at rest. Vzz is the tensor's principal value of largest size. A coupling is the size of eQVzz/h, for the isotope's tabulated quadrupole moment Q (Stone, IAEA, INDC(NDS)-0833, 2021). A site's number counts its element's sites in the structure's order.", "Spin–orbit coupling is left out, which can move the gradients at and beside Te. In our tests it moved some heavy elements' by next to nothing, and Bi's in Bi₂Se₃ by over half.", "The gradients are those of the magnetic state, whose order, uneven filling of the orbitals or slight distortion can give a site a gradient or an asymmetry that the structure's symmetry forbids. Where it makes a site's atoms differ, the largest is given. An NQR line leaves out the hyperfine field of that order, which would split it.", "The remaining notes are on the crystal's structure and ground state.", "Without a U, the gap in r²SCAN+rVV10 of a compound with moments on an open d shell can be several times too narrow.", "With spin–orbit coupling a gap in r²SCAN+rVV10 is usually too narrow, so it needn't be nearer the real one than the gap without.", "r²SCAN+rVV10 can choose the wrong magnetic order, or give one to a crystal that really has none."], "caution": "The crystal's structure or ground state is in some doubt; see the notes after the results.", "structure": {"cell": {"a": 4.569, "b": 15.204, "c": 12.228}, "sites": [["K", "4c", 0, 0.2506, 0.25], ["La", "4a", 0, 0, 0], ["Mn", "4c", 0, 0.5353, 0.25], ["Te", "4c", 0, 0.9296, 0.25], ["Te", "8f", 0, 0.3623, 0.5697]], "relaxed_in": "r²SCAN+rVV10", "starting_structure": "a calculated one from the Open Quantum Materials Database"}, "values": {"sites": {"K": {"Vzz_1e21_V_per_m2": -0.5, "asymmetry": 0.09, "isotope": "39K", "quadrupole_coupling_size_MHz": 0.725, "highest_NQR_line_MHz": 0.363}, "La": {"Vzz_1e21_V_per_m2": 5.5, "asymmetry": 0.1, "isotope": "139La", "quadrupole_coupling_size_MHz": 27.4, "highest_NQR_line_MHz": 5.86}, "Mn": {"Vzz_1e21_V_per_m2": -2.51, "asymmetry": 0.1, "Vzz_axis": "along c", "isotope": "55Mn", "quadrupole_coupling_size_MHz": 20.1, "highest_NQR_line_MHz": 6.01}, "Te1": {"Vzz_1e21_V_per_m2": 10.8, "asymmetry": 0.52}, "Te2": {"Vzz_1e21_V_per_m2": 12.7, "asymmetry": 0.1}}}, "ground_state": {"method": "r²SCAN+rVV10", "program": "dft", "energy_above_hull_meV_per_atom": 19, "magnetic_order": "antiferromagnetic"}, "notes_on_the_results": {"notes": ["By Löwdin's projections, Mn's d orbitals hold 5.39 electrons, and dxy + dx²−y² − (dxz + dyz)/2 − dz² is −0.03, with z along the axis of Vzz. These counts move charge from anions to cations, so they compare only between sites with like neighbours, and to about 0.03 electron. A positive imbalance makes Vzz more positive, but uneven p orbitals, which aren't counted, often outweigh it.", "The remaining notes are on the crystal's structure and ground state.", "The ground state's band edges weren't searched for again with spin–orbit coupling, so its gap with that may be too wide."]}, "run_times": {"this_property": ["r²SCAN+rVV10 single point with electric field gradients (24 atoms, 48 k-points, spin-polarised): 47 s on 16 vCPUs (AMD EPYC).", "r²SCAN+rVV10 single point (24 atoms, 48 k-points, spin-polarised): 56 s on 16 vCPUs (AMD EPYC).", "Together these used 27 vCPU-minutes."]}}